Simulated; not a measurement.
{"formula": "AgAu", "space_group": "P4/mmm", "property": "phonon-limited electrical resistivity", "method": {"name": "Harmonic phonons and their coupling to the electrons by linear response in PBEsol, with spin–orbit coupling, and then the Boltzmann equation, whose result our own script scales to the converged plasma energy", "program": "dft", "known_error": "In our tests on 16 heavy metals it gave 0.6 to 1.3 times the measured resistivities, and typically 0.85 times."}, "notes": ["Ag and Au are ordered here on sites with like surroundings, over which a real sample may mix them at random. The resistivity is the ordered model's. Scattering by disorder is left out, and can far outweigh the phonons', so the disordered alloy's may be many times higher.", "The mesh of phonons stands for a supercell 11 Å wide. The electrons' smearing of 0.4 eV, with which the phonons were calculated, can hide a weak charge-density wave. For the sums over the Fermi surface, the phonons and their coupling were interpolated onto a much denser mesh.", "The resistivity that is given without an axis is the inverse of the conductivity's mean over directions, the mean free path is a mean too, and the plasma energy a root mean square.", "In our tests on 19 superconductors, which were without spin–orbit coupling, λ in PBEsol missed the value inferred from experiment by a factor of 1.4 on average.", "It's in PBEsol since we don't run r²SCAN's linear response with spin–orbit coupling."], "caution": "Some of these results are doubtful; see the notes after them.", "structure": {"cell": {"a": 2.886, "c": 4.171}, "sites": [["Ag", "1a", 0, 0, 0], ["Au", "1d", 0.5, 0.5, 0.5]], "relaxed_in": "r²SCAN", "starting_structure": "a calculated one from the Alexandria database"}, "values": {"resistivity_300K_microohm_cm": 2.6, "resistivity_by_axis_300K_microohm_cm": {"a": 2.6, "c": 2.7}, "resistivity_rise_300K_percent_per_K": 0.35, "resistivity_77K_microohm_cm": 0.54, "resistivity_of_8nm_wire_along_best_of_three_axes_300K_microohm_cm": 15, "current_weighted_mean_free_path_300K_nm": 39, "drude_lifetime_300K_fs": 29, "electronic_thermal_conductivity_by_wiedemann_franz_300K_W_per_m_K": 280, "plasma_energy_eV": 8.0, "plasma_energy_by_axis_eV": {"a": 8.0, "c": 8.2}, "root_mean_square_fermi_speed_1e6_m_per_s": 1.23, "states_of_both_spins_at_fermi_level_per_eV_per_atom": 0.28, "electron_phonon_coupling_lambda": 0.16, "transport_electron_phonon_coupling": 0.15, "phonon_energy_below_which_half_of_the_transport_coupling_lies_meV": 11, "phonon_energy_below_which_half_of_the_resistivity_at_77K_lies_meV": 10}, "measured": ["Measured on Au0.5Ag0.5 (alloy, Fm-3m): plasma energy 9.02 eV (film, Drude term of a Drude plus two-critical-point model)."], "ground_state": {"method": "r²SCAN", "program": "dft", "energy_above_hull_meV_per_atom": 0, "magnetic_order": "none"}, "notes_on_the_results": {"notes": ["The values aren't for the structure given, but for the one to which it relaxes again in PBEsol without spin–orbit coupling, where its volume is 3.5% smaller.", "In μΩ cm, the resistivity is 1207 times the transport coupling, λ_tr, over the square of the plasma energy in eV, times 0.98 for how fully 300 K excites the phonons, and times 0.94 for the rest: the current favours the states that scatter least, and the bands change within kT of the Fermi level. The rise with temperature and the value at 77 K are by Ziman's formula, which at 77 K lay 10 to 80% above the full Boltzmann equation in our tests.", "The wire is a square one along a, the best of three directions at right angles, whose walls scatter every electron diffusely. Wires in other directions may differ: in our two tests on cubic metals, they gave up to 7% more in NiAl, and about twice as much in ReO₃.", "The mean free path isn't scaled to the converged plasma energy, and its convergence with the mesh for the Fermi surface wasn't checked. With an eighth of the points on the mesh for the Fermi surface, the resistivity comes out 2% lower, and changes by up to 3% along single directions, and the wire's differs by 1%. The full mesh's density of states is within 3% of the converged one. The phonons' own mesh wasn't refined."]}, "run_times": {"this_property": ["PBEsol single point (2 atoms, 256 k-points): 4 s on 4 vCPUs (Intel Xeon).", "PBEsol relaxation, 2 runs (2 atoms, 6 steps): 16 s (6,358 k-points) and 24 s (2,592 k-points) on 4 vCPUs (Intel Xeon).", "PBEsol+SOC DFPT electron–phonon coupling with its ground state, Boltzmann resistivity and Eliashberg equations (2 atoms, 864 k-points, 32-point q-mesh, 10,976-point fine k- and q-mesh): 7.2 min on 60 vCPUs (Intel Xeon).", "Together these used 7.2 vCPU-hours."]}}